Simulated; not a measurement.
{"formula": "Sr2FeO3F", "space_group": "P4/nmm", "property": "refractive index and optical absorption", "method": {"name": "r²SCAN+U by independent particles, moved to HSE06's gap, without excitons, local fields, phonons or spin–orbit coupling", "program": "dft", "known_error": "We have no test on magnets, and in our tests on 54 other crystals with direct gaps over 1.2 eV, it missed the refractive index measured below the gap by 3% on average."}, "notes": ["In a magnet one shift for all transitions is crude, and those within an ion's own shell, which colour many such crystals, are missing.", "The onsets share the error of HSE06's gap. In our tests on 44 magnetic insulators of 3d metals, HSE06 missed the measured gap, mostly an edge of absorption, by 0.7 eV on average, and was usually too wide.", "The remaining notes are on the crystal's structure and ground state.", "In our tests on oxides, the gap in r²SCAN with a U missed measured ones by 0.5 eV on average, and was about as often too wide as too narrow.", "r²SCAN+U can choose the wrong magnetic order, or give one to a crystal that really has none."], "caution": "Some of these results are doubtful; see the notes after them.", "structure": {"origin_choice": 2, "cell": {"a": 3.865, "c": 13.154}, "sites": [["Sr", "2c", 0.25, 0.25, 0.1045], ["Sr", "2c", 0.25, 0.25, 0.3771], ["Fe", "2c", 0.25, 0.25, 0.7719], ["O", "2c", 0.25, 0.25, 0.9174], ["O", "4f", 0.75, 0.25, 0.2544], ["F", "2c", 0.25, 0.25, 0.5658]], "relaxed_in": "r²SCAN+U (U = 2.5 eV on Fe)", "starting_structure": "a measured one from the Crystallography Open Database"}, "values": {"refractive_index_at_long_wavelengths": 1.89, "electronic_permittivity": 3.58, "refractive_index_at_589_nm": 1.94, "refractive_index_at_589_nm_by_polarisation": {"across c": 1.97, "along c": 1.88}, "birefringence_at_long_wavelengths": 0.068, "birefringence_at_589_nm": 0.089, "abbe_number": 23, "onset_of_direct_absorption_at_1_per_μm_eV": 3.97, "onset_above_band_gap_eV": 0.13, "onset_of_direct_absorption_at_10_per_μm_eV": 4.12, "direct_absorption_at_589_nm_per_μm": 0, "efficiency_of_an_ideal_solar_cell_0.5_μm_thick_by_direct_absorption_percent": 0.0}, "ground_state": {"method": "r²SCAN+U", "program": "dft", "energy_above_hull_meV_per_atom": 3, "magnetic_order": "antiferromagnetic"}, "notes_on_the_results": {"notes": ["Every transition is moved up by 1.06 eV, which makes the least direct gap 3.89 eV, as in HSE06. The band gap in HSE06 is 3.84 eV, and without phonons nothing is absorbed between the two.", "The transition across r²SCAN+U's least direct gap is forbidden or nearly so: its Kane energy 2|p|²/m is under 0.01 eV. The first transition at that point whose mean Kane energy is 1 eV or more lies 1.51 eV higher.", "Some polarisation reaches 1 per μm at 3.96 eV, and at 4.66 eV all of them do, a spread of 0.70 eV. By axis, it is first reached at 3.96 eV across c and 4.66 eV along c.", "Up to 11 eV, the mean ε₂, smoothed, has peaks of 2.0 at 4.3 eV, 4.1 at 5.5 eV, 2.5 at 8.5 eV and 3.4 at 9.9 eV.", "The order of its spins splits polarisations that the given structure makes alike, so the spread of the onsets is unsure, and the birefringence may owe something to that order."]}, "run_times": {"this_property": ["HSE06 single point with band energies (28 atoms, 16 k-points, bands at 2 k-points, spin-polarised): 3.6 min on 16 vCPUs (AMD EPYC).", "r²SCAN+U single point with independent-particle optics, 2 runs (28 atoms, 100 k-points, spin-polarised): 38 s (1 k-point for the optics, 104 empty bands) and 11 min (144 empty bands) on 16 vCPUs (AMD EPYC).", "Together these used 4.2 vCPU-hours."]}}